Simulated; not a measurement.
{"formula": "NbSe2Cl2", "space_group": "P-1", "property": "band gap", "method": {"name": "HSE06, without phonons or spin–orbit coupling, but for the values that name the coupling", "program": "dft", "known_error": "We have no test on such crystals, and in our tests on other compounds of early transition metals HSE06 was usually wider than the measured gap, mostly an edge of absorption, by 0.4 to 1.0 eV."}, "notes": ["HSE06's band edges were sought on its k-mesh, at points where the ground state's bands lie at or near their edges, and where its own levels pointed to a narrower gap. So a place that symmetry doesn't fix is usually taken from those bands, and is only rough.", "Coordinates of k are in the reciprocal axes of the conventional cell."], "structure": {"cell": {"a": 6.346, "b": 6.54, "c": 7.294, "alpha": 66.94, "beta": 68.6, "gamma": 60.99}, "sites": [["Nb", "2i", 0.128, 0.2427, -0.0001], ["Se", "2i", 0.0837, 0.6048, 0.6672], ["Se", "2i", 0.2684, 0.4539, 0.1455], ["Cl", "2i", 0.1594, 0.9871, 0.7836], ["Cl", "2i", 0.4229, 0.8534, 0.2175]], "relaxed_in": "r²SCAN+rVV10", "starting_structure": "a measured one from the Crystallography Open Database"}, "values": {"band_gap_eV": 1.87, "gap_type": "indirect", "valence_top_at": "zone-boundary point k = (0, 0.5, 0.5)", "conduction_bottom_at": "near k = (0.07, 0.54, 0.24)", "least_direct_gap_eV": 1.93, "least_direct_gap_at": "near k = (0.12, 0.59, 0.43)", "band_gap_with_spin_orbit_eV": 1.87}, "ground_state": {"method": "r²SCAN+rVV10", "program": "dft", "energy_above_hull_meV_per_atom": 0, "band_gap_eV": 1.17, "magnetic_order": "none"}, "notes_on_the_results": {"notes": ["At their nearest, the two edges' k-points lie 0.29 Å⁻¹ apart.", "Spin–orbit coupling doesn't change the gap in r²SCAN on this structure, and so is taken not to change HSE06's."]}, "run_times": {"this_property": ["HSE06 single point with band energies (10 atoms, 72 k-points, bands at 7 k-points): 28 s on 16 vCPUs (AMD EPYC).", "r²SCAN single point, 2 runs (10 atoms): 7 s (48 k-points) and 22 s (180 k-points) on 4 vCPUs.", "r²SCAN single point with band energies, 3 runs (10 atoms, 48 k-points): from 19 s (bands at 30 k-points) to 38 s (bands at 190 k-points) on 4 vCPUs (Intel Xeon), summing to 80 s.", "r²SCAN+SOC single point with band energies (10 atoms, 48 k-points, with a search for the band edges over many further k-points): 22 s on 16 vCPUs (AMD EPYC).", "Together these used 21 vCPU-minutes.", "Of these, the runs added for a study of the band edges with spin–orbit coupling (methods run: r²SCAN, r²SCAN+SOC) used 13 vCPU-minutes.", "A calculation may also rest on runs that weren't added for it."]}}